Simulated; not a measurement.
{"material": "amorphous Ta₀.₆Ga₀.₄O₂.₁ on Si", "family": "amorphous insulators on silicon, germanium and other cubic channels", "design": {"channel": "Si", "host": "Ta", "guest": "Ga", "share": 0.4, "nitrogen": 0}, "what": "one periodic stack of amorphous Ta₀.₆Ga₀.₄O₂.₁ and Si(001), with two interfaces", "formula": "Ga15Ta23O96Si88", "method": "A stack is periodic, with two abrupt interfaces on Si(001), and has no native oxide, interlayer, hydrogen or fixed charge. The insulator has just enough extra anions to take the electrons of the faces' cut bonds. The insulator was melted and quenched between the faces by the learned potential PET-MAD, with every mass set to 25 u, under restraints that keep the channel whole, its back bonds free of anions, the anions apart and the film unpolarised. Then r²SCAN relaxed it for up to about eight steps at one k-point, with the channel's inner planes held, and lined up the two sides by the potentials at their atoms. The insulator's edges are medians over 6 cells of the glass alone, which PET-MAD quenched and r²SCAN relaxed. They are from PBE0 with 1/ε∞ of exact exchange, in one snapshot of PET-MAD's zero-point and 300 K vibrations. The channel's edges are HSE06's at r²SCAN's lattice, with the valence edge raised as spin–orbit coupling raises r²SCAN's. The code is our DFT code, but for the channel's lattice and spin–orbit shift and the glass's ε∞, which are VASP's.", "check_against_measurements": {"summary": "This method failed its check, against internal photoemission from one group on 12 channels and photoemission from seven groups on silicon. Between channels, a change in the insulator's conduction edge over the channel's valence edge was 0.68 eV off (root mean square), where 0.5 was allowed and predicting no change gives 0.70. A change of insulator was 0.69 eV off for electrons, against 0.64, and 0.87 for holes, against 0.92. Without silica, both were about twice as far off as predicting no change. Against internal photoemission, the conduction edges of insulators other than silica lay 0.5 eV too low on silicon, on average, and 0.5 eV too high on germanium. Barriers for holes were 0.7 eV too high on average, and Al₂O₃'s and HfO₂'s on silicon 0.9 to 2.3 eV too high. Nine of the alloy channels weren't compared, SiGe among them. The channel's gap, which the barrier for electrons subtracts, is unchecked, as are the density, the permittivity and the bonds.", "properties": {}}, "caveats": ["The potential feels no long-range field, and it sets where the ions near the interface end up, and so the interface's dipole. Melting eight pairs again in r²SCAN moved their mean barriers by up to 0.7 eV, and the standard errors leave that out.", "A stack has a gap if r²SCAN gives it over 0.3 eV at its one k-point. The others are averaged in, and the mean is unsound if they are the majority.", "By our own rule, a cell is partly crystallised if its cations' strongest Bragg peak is over half a perfect crystal's. Glassy ones have 0.15 to 0.4 of it, and some lie between.", "The hybrid's gaps of these glasses can miss those of real films by about 2 eV either way. Silica's is 9.9 eV against a measured 8.9 (Afanas'ev and Stesmans, 2000)."], "against_photoemission": "This very pair wasn't compared. In the check's Ta₂O₅ on Si, the barrier for holes is 0.53 eV above one group's measured value. This design may miss by another amount.", "this_stack": {"electron_barrier_ev": 0.495, "hole_barrier_ev": 4.447, "r2scan_gap_at_one_k_point_ev": 0.148}, "mean_of_all_stacks": {"electron_barrier_ev": 0.589, "hole_barrier_ev": 4.351, "percent_with_a_gap": 80.0}, "partly_crystallised": false, "strongest_bragg_peak_of_the_cations": 0.192, "mean_atom_of_the_channel_faces": {"bonds_to_insulator_anions": 2.125, "bonds_to_insulator_cations": 0.0, "bonds_along_the_face": 0.0, "share_with_under_four_bonds": 0.0}, "largest_force_left_ev_angstrom": 0.214, "quench_ps": 14.4, "structure_from_learned_potential": {"lattice_angstrom": [[10.88, 0.0, 0.0], [0.0, 10.88, 0.0], [0.0, 0.0, 32.936]], "sites_fractional": [["Si", 0.9779, 0.9787, 0.4096], ["Si", 0.286, 0.2632, 0.4172], ["Si", 0.0341, 0.5274, 0.4177], ["Si", 0.2304, 0.7443, 0.4289], ["Si", 0.5348, 0.0017, 0.4117], ["Si", 0.7229, 0.2226, 0.4171], ["Si", 0.4729, 0.4856, 0.4132], ["Si", 0.771, 0.7793, 0.413], ["Si", 0.135, 0.3751, 0.3766], ["Si", 0.3849, 0.1194, 0.3739], ["Si", 0.1285, 0.8665, 0.3724], ["Si", 0.3637, 0.6293, 0.3724], ["Si", 0.6206, 0.3719, 0.375], ["Si", 0.8705, 0.1277, 0.3725], ["Si", 0.6379, 0.8757, 0.3665], ["Si", 0.8795, 0.6241, 0.3762], ["Si", 0.0028, 0.2541, 0.3333], ["Si", 0.2511, 0.9992, 0.3322], ["Si", 0.9997, 0.7471, 0.3311], ["Si", 0.2494, 0.4998, 0.3307], ["Si", 0.501, 0.2489, 0.331], ["Si", 0.7555, 0.0059, 0.3278], ["Si", 0.4983, 0.7478, 0.3312], ["Si", 0.7505, 0.4988, 0.3337], ["Si", 0.125, 0.125, 0.289], ["Si", 0.375, 0.375, 0.289], ["Si", 0.125, 0.625, 0.289], ["Si", 0.375, 0.875, 0.289], ["Si", 0.625, 0.125, 0.289], ["Si", 0.875, 0.375, 0.289], ["Si", 0.625, 0.625, 0.289], ["Si", 0.875, 0.875, 0.289], ["Si", 0.0, 0.0, 0.2477], ["Si", 0.25, 0.25, 0.2477], ["Si", 0.0, 0.5, 0.2477], ["Si", 0.25, 0.75, 0.2477], ["Si", 0.5, 0.0, 0.2477], ["Si", 0.75, 0.25, 0.2477], ["Si", 0.5, 0.5, 0.2477], ["Si", 0.75, 0.75, 0.2477], ["Si", 0.125, 0.375, 0.2065], ["Si", 0.375, 0.125, 0.2065], ["Si", 0.125, 0.875, 0.2065], ["Si", 0.375, 0.625, 0.2065], ["Si", 0.625, 0.375, 0.2065], ["Si", 0.875, 0.125, 0.2065], ["Si", 0.625, 0.875, 0.2065], ["Si", 0.875, 0.625, 0.2065], ["Si", 0.0, 0.25, 0.1652], ["Si", 0.25, 0.0, 0.1652], ["Si", 0.0, 0.75, 0.1652], ["Si", 0.25, 0.5, 0.1652], ["Si", 0.5, 0.25, 0.1652], ["Si", 0.75, 0.0, 0.1652], ["Si", 0.5, 0.75, 0.1652], ["Si", 0.75, 0.5, 0.1652], ["Si", 0.125, 0.125, 0.1239], ["Si", 0.375, 0.375, 0.1239], ["Si", 0.125, 0.625, 0.1239], ["Si", 0.375, 0.875, 0.1239], ["Si", 0.625, 0.125, 0.1239], ["Si", 0.875, 0.375, 0.1239], ["Si", 0.625, 0.625, 0.1239], ["Si", 0.875, 0.875, 0.1239], ["Si", 0.9948, 0.0035, 0.0822], ["Si", 0.2486, 0.2552, 0.0817], ["Si", 0.0003, 0.4983, 0.0836], ["Si", 0.2502, 0.7536, 0.082], ["Si", 0.4926, 0.0033, 0.0835], ["Si", 0.7531, 0.2488, 0.0815], ["Si", 0.4922, 0.5025, 0.0818], ["Si", 0.7494, 0.748, 0.0826], ["Si", 0.1199, 0.3783, 0.04], ["Si", 0.3695, 0.1268, 0.0405], ["Si", 0.1299, 0.8886, 0.0422], ["Si", 0.3646, 0.6259, 0.0382], ["Si", 0.6187, 0.3723, 0.0429], ["Si", 0.869, 0.1186, 0.0371], ["Si", 0.6159, 0.8729, 0.0453], ["Si", 0.8827, 0.6245, 0.0418], ["Si", 0.0128, 0.2355, 0.9999], ["Si", 0.224, 0.0334, 0.9982], ["Si", 0.0172, 0.7473, 0.0071], ["Si", 0.2126, 0.5273, 0.9976], ["Si", 0.5232, 0.2225, 0.0032], ["Si", 0.7129, 0.0036, 0.0005], ["Si", 0.5163, 0.7352, 0.0026], ["Si", 0.6915, 0.5021, 0.9927], ["O", 0.9777, 0.4551, 0.4579], ["Ga", 0.7223, 0.3162, 0.737], ["Ta", 0.7066, 0.6934, 0.7297], ["O", 0.2447, 0.52, 0.8643], ["O", 0.5067, 0.3059, 0.8008], ["O", 0.0956, 0.8143, 0.7268], ["O", 0.5342, 0.0566, 0.5799], ["O", 0.0176, 0.8561, 0.8929], ["O", 0.1261, 0.6354, 0.4357], ["O", 0.5571, 0.5155, 0.8359], ["O", 0.5673, 0.5453, 0.5926], ["O", 0.8799, 0.3615, 0.8884], ["O", 0.7217, 0.0554, 0.7958], ["O", 0.3494, 0.7095, 0.4579], ["O", 0.3509, 0.8583, 0.7051], ["O", 0.8789, 0.6845, 0.7352], ["O", 0.0665, 0.4098, 0.8329], ["O", 0.4888, 0.8944, 0.4427], ["O", 0.2407, 0.7323, 0.9223], ["Ta", 0.7188, 0.4653, 0.5831], ["O", 0.932, 0.2263, 0.5245], ["O", 0.5106, 0.6315, 0.726], ["O", 0.1982, 0.8692, 0.4583], ["Ga", 0.8807, 0.4459, 0.9405], ["O", 0.9289, 0.8977, 0.8072], ["Ta", 0.951, 0.1933, 0.8962], ["Ta", 0.8842, 0.059, 0.6511], ["O", 0.5595, 0.3828, 0.7292], ["O", 0.8055, 0.1459, 0.8603], ["O", 0.4761, 0.6436, 0.5239], ["O", 0.04, 0.0523, 0.4476], ["Ga", 0.2541, 0.8865, 0.7507], ["O", 0.2535, 0.2207, 0.8182], ["Ga", 0.3156, 0.5814, 0.9125], ["O", 0.3748, 0.7057, 0.8528], ["O", 0.3871, 0.8094, 0.576], ["Ta", 0.3969, 0.1567, 0.7944], ["Ga", 0.7279, 0.0182, 0.7414], ["O", 0.9165, 0.076, 0.9344], ["O", 0.7285, 0.1003, 0.64], ["Ta", 0.8872, 0.3667, 0.4971], ["O", 0.8404, 0.5346, 0.9997], ["O", 0.1074, 0.6378, 0.9868], ["O", 0.97, 0.0845, 0.6043], ["Ta", 0.2373, 0.633, 0.8146], ["O", 0.6185, 0.1149, 0.9874], ["Ta", 0.9431, 0.3879, 0.6688], ["O", 0.7843, 0.2873, 0.4584], ["Ta", 0.5174, 0.4797, 0.7775], ["O", 0.7471, 0.3149, 0.7918], ["O", 0.0197, 0.4511, 0.5401], ["O", 0.6212, 0.6321, 0.991], ["Ta", 0.514, 0.3759, 0.9122], ["O", 0.8101, 0.4136, 0.7058], ["O", 0.8742, 0.8784, 0.643], ["O", 0.5904, 0.7999, 0.8216], ["O", 0.4878, 0.8027, 0.9579], ["Ta", 0.1411, 0.4179, 0.5759], ["O", 0.9819, 0.5663, 0.9113], ["Ga", 0.0389, 0.1431, 0.5573], ["O", 0.8314, 0.437, 0.6262], ["O", 0.485, 0.2923, 0.9605], ["Ta", 0.6631, 0.2149, 0.8292], ["O", 0.8854, 0.0048, 0.7183], ["Ta", 0.6667, 0.6479, 0.842], ["Ga", 0.81, 0.9799, 0.8366], ["O", 0.7643, 0.8997, 0.8828], ["O", 0.4818, 0.2283, 0.6503], ["O", 0.3469, 0.0143, 0.5118], ["Ta", 0.8445, 0.7087, 0.6385], ["O", 0.3542, 0.513, 0.7847], ["O", 0.9605, 0.795, 0.9624], ["Ta", 0.3812, 0.6941, 0.6921], ["O", 0.1159, 0.6002, 0.7739], ["O", 0.12, 0.2608, 0.8979], ["O", 0.7312, 0.9154, 0.9584], ["O", 0.2507, 0.4822, 0.9526], ["Ga", 0.945, 0.495, 0.8589], ["O", 0.6266, 0.1114, 0.4309], ["Ga", 0.3507, 0.8655, 0.9276], ["O", 0.6579, 0.1618, 0.7219], ["Ta", 0.1874, 0.0275, 0.4795], ["O", 0.7713, 0.4559, 0.5282], ["O", 0.9802, 0.634, 0.662], ["O", 0.7079, 0.6726, 0.6719], ["O", 0.7052, 0.4402, 0.9472], ["O", 0.3204, 0.7656, 0.7854], ["O", 0.3729, 0.329, 0.884], ["Ga", 0.5923, 0.1769, 0.6134], ["O", 0.4778, 0.9025, 0.8896], ["Ga", 0.0659, 0.7145, 0.9231], ["O", 0.276, 0.983, 0.9554], ["O", 0.2836, 0.5267, 0.5734], ["Ga", 0.5039, 0.2311, 0.7026], ["O", 0.045, 0.4576, 0.7106], ["O", 0.5663, 0.8573, 0.5161], ["O", 0.4763, 0.5395, 0.9191], ["Ta", 0.4249, 0.8581, 0.8327], ["O", 0.877, 0.8787, 0.4272], ["O", 0.8309, 0.5977, 0.8388], ["Ta", 0.0571, 0.6295, 0.7207], ["O", 0.8016, 0.647, 0.5892], ["O", 0.5381, 0.5654, 0.4489], ["O", 0.6561, 0.6885, 0.8959], ["Ga", 0.6224, 0.8435, 0.9172], ["Ga", 0.8819, 0.912, 0.9261], ["O", 0.2649, 0.9361, 0.8557], ["O", 0.1216, 0.1385, 0.9866], ["Ta", 0.4567, 0.9426, 0.5468], ["Ta", 0.098, 0.9211, 0.8424], ["O", 0.2292, 0.6246, 0.7009], ["O", 0.3805, 0.3752, 0.4309], ["O", 0.1666, 0.2536, 0.5676], ["O", 0.5207, 0.1051, 0.8341], ["O", 0.122, 0.7405, 0.8375], ["O", 0.4123, 0.6682, 0.6385], ["O", 0.3874, 0.9794, 0.7858], ["O", 0.6684, 0.592, 0.7764], ["O", 0.2456, 0.1839, 0.4579], ["O", 0.1359, 0.9716, 0.7824], ["O", 0.9561, 0.2997, 0.9575], ["Ta", 0.5188, 0.7334, 0.471], ["Ta", 0.2076, 0.3393, 0.8583], ["O", 0.3855, 0.1869, 0.7391], ["O", 0.6883, 0.7458, 0.4527], ["O", 0.6585, 0.3075, 0.5861], ["O", 0.1042, 0.0205, 0.5282], ["O", 0.9446, 0.2167, 0.6734], ["O", 0.6738, 0.8571, 0.7372], ["Ta", 0.4231, 0.6332, 0.5765], ["Ga", 0.9892, 0.9192, 0.7537], ["O", 0.0281, 0.0754, 0.8591], ["O", 0.6329, 0.3084, 0.8764], ["O", 0.0777, 0.4159, 0.6279]]}, "structure_after_r2scan": {"lattice_angstrom": [[10.88, 0.0, 0.0], [0.0, 10.88, 0.0], [0.0, 0.0, 32.936]], "sites_fractional": [["Si", 0.9752, 0.9813, 0.4079], ["Si", 0.2859, 0.2654, 0.4148], ["Si", 0.0356, 0.5303, 0.4156], ["Si", 0.2331, 0.7464, 0.4229], ["Si", 0.5358, 0.0042, 0.4096], ["Si", 0.7222, 0.2255, 0.415], ["Si", 0.4721, 0.4866, 0.4116], ["Si", 0.7706, 0.7806, 0.4108], ["Si", 0.1345, 0.3763, 0.3756], ["Si", 0.3841, 0.1201, 0.3731], ["Si", 0.126, 0.8704, 0.3719], ["Si", 0.3628, 0.6308, 0.3722], ["Si", 0.6204, 0.3745, 0.3743], ["Si", 0.8698, 0.1306, 0.3716], ["Si", 0.6368, 0.8762, 0.3651], ["Si", 0.8794, 0.6248, 0.3754], ["Si", 0.003, 0.2549, 0.3324], ["Si", 0.2503, 0.9997, 0.3316], ["Si", 0.9999, 0.7483, 0.3306], ["Si", 0.2503, 0.5004, 0.33], ["Si", 0.5016, 0.2494, 0.3305], ["Si", 0.7558, 0.0065, 0.3272], ["Si", 0.4977, 0.7472, 0.3305], ["Si", 0.7511, 0.4993, 0.3329], ["Si", 0.125, 0.125, 0.289], ["Si", 0.375, 0.375, 0.289], ["Si", 0.125, 0.625, 0.289], ["Si", 0.375, 0.875, 0.289], ["Si", 0.625, 0.125, 0.289], ["Si", 0.875, 0.375, 0.289], ["Si", 0.625, 0.625, 0.289], ["Si", 0.875, 0.875, 0.289], ["Si", 0.0, 0.0, 0.2477], ["Si", 0.25, 0.25, 0.2477], ["Si", 0.0, 0.5, 0.2477], ["Si", 0.25, 0.75, 0.2477], ["Si", 0.5, 0.0, 0.2477], ["Si", 0.75, 0.25, 0.2477], ["Si", 0.5, 0.5, 0.2477], ["Si", 0.75, 0.75, 0.2477], ["Si", 0.125, 0.375, 0.2065], ["Si", 0.375, 0.125, 0.2065], ["Si", 0.125, 0.875, 0.2065], ["Si", 0.375, 0.625, 0.2065], ["Si", 0.625, 0.375, 0.2065], ["Si", 0.875, 0.125, 0.2065], ["Si", 0.625, 0.875, 0.2065], ["Si", 0.875, 0.625, 0.2065], ["Si", 0.0, 0.25, 0.1652], ["Si", 0.25, 0.0, 0.1652], ["Si", 0.0, 0.75, 0.1652], ["Si", 0.25, 0.5, 0.1652], ["Si", 0.5, 0.25, 0.1652], ["Si", 0.75, 0.0, 0.1652], ["Si", 0.5, 0.75, 0.1652], ["Si", 0.75, 0.5, 0.1652], ["Si", 0.125, 0.125, 0.1239], ["Si", 0.375, 0.375, 0.1239], ["Si", 0.125, 0.625, 0.1239], ["Si", 0.375, 0.875, 0.1239], ["Si", 0.625, 0.125, 0.1239], ["Si", 0.875, 0.375, 0.1239], ["Si", 0.625, 0.625, 0.1239], ["Si", 0.875, 0.875, 0.1239], ["Si", 0.9967, 0.0019, 0.0813], ["Si", 0.2491, 0.253, 0.0822], ["Si", 0.9989, 0.4995, 0.0834], ["Si", 0.2501, 0.7553, 0.082], ["Si", 0.4931, 0.0028, 0.0832], ["Si", 0.7543, 0.2478, 0.0811], ["Si", 0.4951, 0.5013, 0.082], ["Si", 0.7505, 0.7461, 0.0822], ["Si", 0.1184, 0.3743, 0.0413], ["Si", 0.3708, 0.1279, 0.0397], ["Si", 0.131, 0.8875, 0.0401], ["Si", 0.3681, 0.6265, 0.0398], ["Si", 0.6213, 0.372, 0.0423], ["Si", 0.871, 0.1185, 0.0362], ["Si", 0.6171, 0.8715, 0.0454], ["Si", 0.8858, 0.6284, 0.0404], ["Si", 0.0145, 0.2358, 0.9981], ["Si", 0.2263, 0.0346, 0.997], ["Si", 0.0238, 0.7432, 0.003], ["Si", 0.217, 0.5223, 0.0018], ["Si", 0.5259, 0.2221, 0.0023], ["Si", 0.7139, 0.0025, 0.0007], ["Si", 0.5199, 0.7326, 0.0025], ["Si", 0.6971, 0.5009, 0.9918], ["O", 0.978, 0.4593, 0.4564], ["Ga", 0.7221, 0.3251, 0.7355], ["Ta", 0.6952, 0.6987, 0.7286], ["O", 0.249, 0.5212, 0.8737], ["O", 0.5104, 0.3015, 0.801], ["O", 0.0874, 0.8199, 0.7234], ["O", 0.5349, 0.0613, 0.5779], ["O", 0.0084, 0.8715, 0.8901], ["O", 0.1273, 0.638, 0.4328], ["O", 0.5635, 0.508, 0.8381], ["O", 0.564, 0.5561, 0.5914], ["O", 0.8911, 0.3624, 0.8832], ["O", 0.7247, 0.0557, 0.7937], ["O", 0.3504, 0.7154, 0.4548], ["O", 0.3433, 0.8611, 0.7048], ["O", 0.8688, 0.6865, 0.7345], ["O", 0.0959, 0.4496, 0.8288], ["O", 0.4914, 0.8987, 0.4414], ["O", 0.2444, 0.7329, 0.9253], ["Ta", 0.7142, 0.4727, 0.5808], ["O", 0.9336, 0.2327, 0.5224], ["O", 0.5082, 0.6418, 0.7217], ["O", 0.2021, 0.8744, 0.4544], ["Ga", 0.8869, 0.4456, 0.9363], ["O", 0.9287, 0.8982, 0.8062], ["Ta", 0.9579, 0.1928, 0.8928], ["Ta", 0.8873, 0.0689, 0.6487], ["O", 0.5555, 0.3847, 0.7287], ["O", 0.8151, 0.143, 0.8572], ["O", 0.4736, 0.6474, 0.5222], ["O", 0.0359, 0.0545, 0.4463], ["Ga", 0.2534, 0.8825, 0.7516], ["O", 0.2612, 0.2258, 0.8162], ["Ga", 0.3206, 0.5803, 0.9203], ["O", 0.373, 0.6922, 0.8506], ["O", 0.3835, 0.816, 0.573], ["Ta", 0.4016, 0.1503, 0.7943], ["Ga", 0.7288, 0.0235, 0.7393], ["O", 0.9204, 0.0795, 0.9321], ["O", 0.7331, 0.1089, 0.6356], ["Ta", 0.8853, 0.372, 0.4951], ["O", 0.8435, 0.536, 0.9994], ["O", 0.1134, 0.6281, 0.9894], ["O", 0.9759, 0.0953, 0.6027], ["Ta", 0.2272, 0.6142, 0.819], ["O", 0.6192, 0.1123, 0.9866], ["Ta", 0.9404, 0.4001, 0.6671], ["O", 0.7835, 0.2911, 0.4563], ["Ta", 0.5162, 0.4731, 0.7799], ["O", 0.7481, 0.3164, 0.79], ["O", 0.0159, 0.4576, 0.5387], ["O", 0.6242, 0.63, 0.99], ["Ta", 0.5265, 0.3777, 0.9118], ["O", 0.7999, 0.4242, 0.7019], ["O", 0.8774, 0.888, 0.641], ["O", 0.5903, 0.7955, 0.8213], ["O", 0.4917, 0.8015, 0.958], ["Ta", 0.1384, 0.4247, 0.5739], ["O", 0.9815, 0.5688, 0.9089], ["Ga", 0.0423, 0.148, 0.5542], ["O", 0.8284, 0.4364, 0.6224], ["O", 0.4917, 0.2914, 0.9592], ["Ta", 0.6676, 0.2141, 0.8282], ["O", 0.8868, 0.0127, 0.7165], ["Ta", 0.6697, 0.6448, 0.841], ["Ga", 0.8047, 0.9751, 0.8354], ["O", 0.7608, 0.9057, 0.8834], ["O", 0.4851, 0.2265, 0.6498], ["O", 0.3458, 0.0183, 0.5096], ["Ta", 0.8411, 0.7188, 0.6374], ["O", 0.3517, 0.5057, 0.7892], ["O", 0.9734, 0.7896, 0.9578], ["Ta", 0.3723, 0.6983, 0.6904], ["O", 0.1046, 0.6195, 0.7745], ["O", 0.1238, 0.2711, 0.8924], ["O", 0.7348, 0.9142, 0.9589], ["O", 0.2657, 0.4726, 0.9586], ["Ga", 0.9562, 0.5018, 0.8557], ["O", 0.627, 0.1141, 0.429], ["Ga", 0.3539, 0.865, 0.9282], ["O", 0.6646, 0.1679, 0.7191], ["Ta", 0.1856, 0.029, 0.4766], ["O", 0.7672, 0.4607, 0.5261], ["O", 0.9667, 0.6302, 0.6614], ["O", 0.7041, 0.6861, 0.6704], ["O", 0.7119, 0.4394, 0.9458], ["O", 0.3034, 0.7611, 0.7877], ["O", 0.3859, 0.3269, 0.8832], ["Ga", 0.5917, 0.1816, 0.6109], ["O", 0.4756, 0.8936, 0.8885], ["Ga", 0.0714, 0.7191, 0.9101], ["O", 0.282, 0.9882, 0.9541], ["O", 0.2795, 0.5344, 0.5711], ["Ga", 0.5072, 0.2329, 0.7021], ["O", 0.0372, 0.463, 0.711], ["O", 0.5646, 0.8592, 0.5146], ["O", 0.4829, 0.5392, 0.9202], ["Ta", 0.4189, 0.8458, 0.8312], ["O", 0.8751, 0.8805, 0.4253], ["O", 0.8334, 0.5968, 0.8355], ["Ta", 0.0495, 0.6358, 0.7221], ["O", 0.7964, 0.6532, 0.5889], ["O", 0.5363, 0.5657, 0.4478], ["O", 0.6628, 0.689, 0.8948], ["Ga", 0.6232, 0.8425, 0.9158], ["Ga", 0.8828, 0.9147, 0.927], ["O", 0.2633, 0.9263, 0.8543], ["O", 0.1235, 0.1393, 0.9846], ["Ta", 0.4565, 0.9487, 0.5443], ["Ta", 0.0962, 0.9194, 0.8408], ["O", 0.2217, 0.6267, 0.7009], ["O", 0.3795, 0.3766, 0.4294], ["O", 0.1668, 0.2612, 0.565], ["O", 0.5271, 0.1032, 0.8336], ["O", 0.1145, 0.724, 0.8495], ["O", 0.4016, 0.6783, 0.6364], ["O", 0.3872, 0.9719, 0.7858], ["O", 0.658, 0.5931, 0.7755], ["O", 0.2431, 0.1856, 0.4551], ["O", 0.134, 0.9703, 0.781], ["O", 0.9613, 0.3021, 0.9556], ["Ta", 0.5177, 0.735, 0.4689], ["Ta", 0.2265, 0.3488, 0.8573], ["O", 0.3966, 0.177, 0.7389], ["O", 0.6878, 0.7452, 0.4503], ["O", 0.6473, 0.3173, 0.5838], ["O", 0.1038, 0.0219, 0.5262], ["O", 0.9432, 0.2281, 0.6719], ["O", 0.67, 0.8642, 0.7347], ["Ta", 0.4181, 0.6405, 0.5746], ["Ga", 0.9878, 0.9253, 0.7522], ["O", 0.0415, 0.0789, 0.8564], ["O", 0.6433, 0.3026, 0.8768], ["O", 0.0741, 0.4217, 0.6261]]}, "definitions": "The barrier for holes is the channel's valence edge less the insulator's, and that for electrons is the insulator's conduction edge less the channel's. By our own rule, the glass's valence edge passes over one filled level for every 20 anions, which in oxides usually puts it 0.2 to 0.7 eV under the highest, and with nitrogen can put it further. Its conduction edge passes over up to as many empty levels that are spread over fewer than ten atoms.", "run_times": ["r²SCAN and HSE06 on the channel's crystal in our DFT code (8 atoms): 26 s on 16 vCPUs (Intel Xeon).", "melt, quench and vibrations of the glass with PET-MAD, 6 runs (105 atoms): 2,636 to 2,889 s each on 4 vCPUs (AMD EPYC).", "r²SCAN relaxation of the glass in our DFT code, 6 runs (105 atoms): 192 to 932 s each on 16 vCPUs (AMD EPYC, Intel Xeon).", "levels of the glass in our DFT code, once with HSE06 and twice with dielectric-dependent PBE0, 6 runs (105 atoms): 303 to 545 s each on 16 vCPUs (AMD EPYC, Intel Xeon).", "melt and quench of the insulator on the channel with PET-MAD, 10 runs (222 atoms): 634 to 1,440 s each on 16 vCPUs (AMD EPYC, Intel Xeon).", "r²SCAN relaxation of the stack in our DFT code, 10 runs (222 atoms): 136 to 588 s each on 16 vCPUs (AMD EPYC, Intel Xeon)."]}